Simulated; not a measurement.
{"formula": "Hf3TiO8", "space_group": "P-1", "property": "point defect", "of": {"defect": "Hf vacancy", "site": ["Hf", "2i", 0.2154, 0.2859, 0.4804]}, "method": {"name": "HSE06 supercell at one k-point, with the atoms relaxed from where r²SCAN left them after a search in PBEsol, and corrected for its size", "program": "VASP 6.6.1, with our DFT code for the band gap and the permittivities, and pydefect 0.10.1 for the correction", "known_error": "This sort of defect wasn't checked systematically, but donors' levels deeper than 0.1 eV were 0.3 eV from measured ones on average, and anion vacancies' 0.5 eV; those tests had no relaxation in the hybrid."}, "notes": ["Only the nearest neighbours are listed, so longer bonds may be left out. An element's sites are numbered in the order in which the structure lists them.", "In such a compound of Ti, HSE06's gap may be too wide as well as too narrow, and the levels' depths err with it.", "The remaining notes are on the crystal's structure and ground state.", "In a wide-gap oxide of Ti, V, Nb, Ta, Mo or W, the gap in r²SCAN is typically 0 to 15% below the measured edge of absorption, by our tests."], "caution": "Some of these results are doubtful; see the notes after them.", "structure": {"cell": {"a": 5.044, "b": 5.26, "c": 10.203, "alpha": 90.66, "beta": 90.83, "gamma": 99.17}, "sites": [["Hf", "2i", 0.2154, 0.2859, 0.4804], ["Hf", "2i", 0.2183, 0.2916, 0.9786], ["Hf", "2i", 0.2201, 0.794, 0.7704], ["Ti", "2i", 0.2484, 0.7938, 0.2731], ["O", "2i", 0.0391, 0.0346, 0.6243], ["O", "2i", 0.0505, 0.0217, 0.1219], ["O", "2i", 0.0613, 0.533, 0.6248], ["O", "2i", 0.0633, 0.5293, 0.1342], ["O", "2i", 0.4273, 0.6471, 0.407], ["O", "2i", 0.426, 0.6567, 0.9168], ["O", "2i", 0.4337, 0.137, 0.3383], ["O", "2i", 0.4449, 0.16, 0.8323]], "relaxed_in": "r²SCAN", "starting_structure": "an ordered model of a disordered alloy, made by putting other elements into a structure from the Materials Project or the Crystallography Open Database and relaxing it with the learned potential PET-OMat"}, "values": {"host_band_gap_eV": 4.67}, "ground_state": {"method": "r²SCAN", "program": "our DFT code", "energy_above_hull_meV_per_atom": 27, "magnetic_order": "none"}, "notes_on_the_results": {"notes": ["Charges from +4 to −4 were calculated, in a supercell of 96 atoms whose images lie 10.5 Å apart. There, at one mean-value k-point, away from Γ, VASP relaxed 269 defect structures with PBEsol, and then, with r²SCAN, the best at each charge that the defect held. A relaxation stops, often at its first step in the second functional, once it is predicted to gain under 4 meV more in the first or 8 meV in the second, and that gain is counted. One that runs out of steps may have up to 50 meV left. The size correction (after Kumagai and Oba) uses a static permittivity of 18 to 30 by axis. Each of three sites of Hf had its own search through the charges. The numbers here are for the site Hf1, on which the defect costs least in r²SCAN, to within 0.1 eV, in mid-gap.", "VASP then relaxed the perfect cell and ten of the defect's structures in HSE06, on the same lattice. The perfect cell's atoms moved by up to 0.02 Å, which gained 0.06 eV, and the defect's structures were given the same moves beforehand. The valence-band top is the perfect cell's highest level, moved by r²SCAN's step from its k-point to the true top. The gap of 4.67 eV is HSE06's by our DFT code on r²SCAN's structure, plus the 0.08 eV by which relaxing widened it at the cell's k-point. These values leave out spin–orbit coupling, which hardly changes the ground state's gap.", "The study in r²SCAN has these doubts. The closed shell at a charge of +2 came out unstable beside a stable open one, from whose structure it wasn't started. So a lower form or spin of it may have been missed, and its energy and levels aren't settled. The closed shell at a charge of −2 came out unstable beside a stable open one, from whose structure it wasn't started. So a lower form or spin of it may have been missed, and its energy and levels aren't settled. The hybrid started only from its structures, so a level beside a charge of +2 and −2 isn't settled here either.", "With r²SCAN, VASP also ran the states that are stable or nearly so in a larger supercell, of 192 atoms whose images lie 13.4 Å apart, but not every run there finished and came to rest. So they all keep the first cell's energies.", "As the Fermi level rises through the gap, the defect's charge seems to go from +3 to +1, then 0, then −1, then −2, then −4. (+3/+1) isn't settled, and came out 1.10 eV above the valence-band top and 3.56 eV below the conduction-band bottom. It takes more than one electron at once, but there the charge +2 lies 0.00 eV higher, so near that a negative U isn't shown. (+1/0) lies 1.12 eV above the valence-band top and 3.55 eV below the conduction-band bottom. (0/−1) lies 1.62 eV above the valence-band top and 3.05 eV below the conduction-band bottom. (−1/−2) isn't settled, and came out 1.89 eV above the valence-band top and 2.78 eV below the conduction-band bottom. (−2/−4) isn't settled, and came out 1.91 eV above the valence-band top and 2.76 eV below the conduction-band bottom. It takes more than one electron at once (negative U), and there the charge −3 lies 0.36 eV higher.", "Counting from the valence-band top, the study from r²SCAN's energies, in HSE06's gap of 4.59 eV on r²SCAN's structure, has (+3/+1) at 0.83 eV; (+1/0) at 1.02 eV; (0/−1) at 1.50 eV; (−1/−4) at 1.77 eV. Not all of that study's levels are settled.", "At a charge of −4, its 7 nearest O (at first 2.06 to 2.20 Å away) move about 0.2 Å outwards. At a charge of −2, its 7 nearest O (at first 2.06 to 2.20 Å away) move by 0.1 to 0.8 Å outwards, and two O have formed a bond of 1.46 Å. At a charge of −1, with one unpaired electron and 91% of the atoms' spin on two O, one O atom nearby moves 1.1 Å, and then has 1 O at 1.31 Å. At a charge of 0, one O atom nearby moves 1.8 Å, into the empty site, and then has 2 O at 1.42 Å. At a charge of +1, with one unpaired electron and 85% of the atoms' spin on two O, one O atom nearby moves 1.8 Å, into the empty site, and then has 2 O at 1.30 to 1.38 Å.", "At a charge of +2 it can rearrange, but the best such structure that was found misses being stable by 0.00 eV where it comes nearest: one O atom nearby moves 2.0 Å, into the empty site, and then has 2 O at 1.42 Å, and 5 atoms have between them formed 3 O–O bonds of 1.42 to 1.46 Å.", "The defect's own relaxation in HSE06 gained 0.15 eV at +4, 0.10 eV at +3, 0.15 eV at +2, 0.09 eV at +1, 0.13 eV at 0, 0.07 eV at −1, 0.07 eV at −2, 0.05 eV at −3 and 0.03 eV at −4.", "The following capture's numbers are only for information, and aren't settled, since one of its two states isn't counted as stable. At a charge of −2 the defect can capture an electron from the conduction-band bottom, which frees 2.40 eV. Its luminescence isn't settled, since with the atoms held the charge of −3 didn't stay on the defect, so these numbers are only for information. The atoms then move, by 6.2 amu^½ Å in mass-weighted distance, and give 2.45 eV to phonons, which is more than that, so it gives off no light. By the forces that set off that motion, the phonons' mean energy is 43 meV, and so the Huang–Rhys factor is 56. The two states' parabolas cross 0.00 eV up, which is the classical barrier to capture without light. Any error in HSE06's gap passes into these energies. This capture is at the level (−2/−3), 2.27 eV above the valence-band top and 2.40 eV below the conduction-band bottom. That isn't among the levels above, since the state at a charge of −3 misses being stable by 0.36 eV where it comes nearest. In that state, with one unpaired electron and 86% of the atoms' spin on two O, its 7 nearest O (at first 2.06 to 2.20 Å away) move by 0.1 to 0.6 Å outwards.", "At a charge of 0 at least one starting structure didn't settle, or rearranged the whole cell, and is left out. At a charge of −2 or above, the vacancy's holes can bond the anions around it in many ways. So further starting structures brought those anions together, or moved one towards the empty site. The most promising new structures, if any, were also relaxed in r²SCAN, and count where it finds them clearly lower. A still lower one isn't ruled out.", "The levels on the other sites are only for information, and are from r²SCAN's energies, counted from HSE06's valence-band top. On Hf2 it costs 0.17 eV more in mid-gap, and has (+4/+3) at 0.06 eV; (+3/+2) at 0.61 eV; (+2/+1) at 0.72 eV; (+1/0) at 0.76 eV; (0/−1) at 1.67 eV; (−1/−4) at 1.74 eV. On Hf3 it costs 0.46 eV more in mid-gap, and has (+2/+1) at 0.67 eV; (+1/0) at 0.97 eV; (0/−4) at 1.77 eV. Another site is within 0.1 eV of the cheapest somewhere in the gap, and its donor level may differ from the reported site's by over 0.25 eV, so the real crystal may have both sites' levels."]}, "run_times": {"this_property": ["Our DFT code, r²SCAN single point (24 atoms, 40 k-points): 21 s on 4 vCPUs (Intel Xeon 6975P-C).", "Our DFT code, HSE06 single point with band energies (24 atoms, 18 k-points, bands at 7 k-points): 2.8 min on 16 vCPUs (AMD EPYC).", "Our DFT code, r²SCAN single point with band energies (24 atoms, 72 k-points, bands at 4 k-points): 32 s on 4 vCPUs (Intel Xeon 6975P-C).", "Our DFT code, r²SCAN DFPT Γ-point phonons, permittivity and Born charges with their ground state (24 atoms, 40 k-points, further k-points of its own for the field's response): 3.3 min on 16 vCPUs (Intel Xeon).", "pydefect, finite-size charge corrections, 284 runs: 2 to 7 s each on 4 vCPUs, summing to 12 min.", "Its runs, timed or not, include those on the perfect crystal, and the semilocal search for the defect's structures."]}}